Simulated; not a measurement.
{"material": "amorphous AlN", "defect": "interstitial Al", "method": "These results are calculated by density functional theory, in the hybrid HSE06 unless a key names another functional. The film is modelled by 6 periodic cells, with no surface, which were chosen from 12 for a low energy and a wide gap. First the learned potential PET-MAD-S 1.6 quenched them from the melt at about 100 K/ps, with springs to keep hot anions from pairing. r²SCAN then aged each by keeping whichever of over 100 local disturbances lowered it, and r²SCAN+rVV10 relaxed it to zero stress. Plain r²SCAN then relaxed its atoms once more. Each site is a random hollow of a cell. The film only relaxes about the defect, and isn't melted or annealed with it. The search can move the defect by a bond or more, and to another place at each charge. Our plane-wave PAW DFT code relaxed each charge at fixed volume and spin, first in r²SCAN (500 eV) from distorted starts and from the neighbouring charges' structures, and then in HSE06 (450 eV) from the best of those, at the k-point (¼, ¼, ¼), with Γ too for the band edges. Spin–orbit coupling and zero-point motion are left out. Charged cells have Kumagai and Oba's correction, and vertical levels that of Gake et al., both in our own code, with the film's dielectric constants from perturbation theory in r²SCAN, at Γ in one to three of its cells.", "known_error": "In our tests, mostly on vacancies, H and main-group guests in oxides and nitrides, a site's thermodynamic level in HSE06 moved by 0.05 eV in VASP at the same structures (root mean square), by 0.2 in a cell four times as large, and by 0.2 with 60% more starts, which moved a mean of six sites by 0.1. Most hardly moved, and a few by 1 eV or more. Those starts moved HSE06's vertical levels by 0.4 eV, and formation energies in both HSE06 and r²SCAN by 0.2, apart from two sites in Si₃N₄. Where we compared them, HSE06's gaps of such cells lay from about 1.5 eV under measured ones (SiO₂ and AlN) to about 1 over (Nb₂O₅), so whether a level near an edge is in a real film's gap isn't settled.", "check_against_measurements": "We found no measured level of an identified defect in an amorphous nitride. In HSE06, eleven vertical levels in amorphous oxides were 0.9 eV from measured absorption, photoemission and detrapping energies (root mean square), which misses our bar of 0.6, though an absorption also has the attraction that these leave out. The error in a change was 1.2 eV, against 2.1 for predicting none. HSE06's thermodynamic levels in two silicate glasses failed against redox potentials in melts: under 80% of pairs were in order, and changes were worse than predicting none. A melt compensates each charge and these cells don't, and the errors follow the defect's charge, by about 1 eV for each unit.", "definitions": "A level is the Fermi level at which two relaxed charges are equal in energy, whatever barrier lies between them. A vertical level keeps the atoms of its first charge, and has no attraction between electron and hole. Each method's edges are its own highest filled and lowest empty levels of the same cell with nothing added. They can be tail states, and they and the film's own traps can lie on the miscoordinated atoms that a fast quench leaves. U is the level at which a charge gains an electron less that at which it loses one. It is given only at sites where every carrier is on or beside the defect, so its mean needn't be the difference of the mean levels. A carrier counts as spread if under about half of it lies in a sphere of 15 atoms' volume. So small a cell can't hold a shallow, hydrogen-like state. A state with no unpaired electron is spin-restricted. Each method has its own state of each charge, which is the lowest that it found, except that one with a spread carrier has to be 0.7 eV lower to count, and one with a carrier trapped elsewhere 0.5 eV. Charges that weren't tried can be lower, as the film itself can trap further carriers. A bond is any contact within 0.45 Å of the covalent radii's sum that no third atom bridges at over 80°. Formation energies have the Fermi level at the method's own valence edge, and exchange atoms with fcc Al. They leave out what the glass itself gained, where undoing the defect shows a gain. An atom's spin or share is that in its Voronoi cell.", "charges_tried": ["+3", "+2", "+1"], "site": "4 of 6", "place_angstrom": [5.91, 6.79, 3.45], "the_host_cells_atoms_by_number_of_bonds_in_r2scan": {"Al": {"3": 1, "4": 46, "5": 7}, "N": {"3": 2, "4": 48, "5": 4}}, "structure_before_relaxing_made_from_the_r2scan_host": {"lattice_angstrom": [[10.64, 0.032, 0.076], [0.032, 10.43, -0.013], [0.077, -0.012, 10.576]], "positions_angstrom": {"Al1": [0.08, 3.07, 1.51], "Al2": [3.07, 3.38, 2.06], "Al3": [7.61, 7.32, 9.14], "Al4": [1.9, 0.42, 2.37], "Al5": [6.91, 9.7, 7.5], "Al6": [1.07, 4.01, 9.24], "Al7": [3.05, 5.89, 10.3], "Al8": [10.5, 1.34, 9.67], "Al9": [6.31, 9.8, 10.33], "Al10": [8.02, 2.43, 0.24], "Al11": [1.27, 5.25, 1.97], "Al12": [1.9, 6.52, 4.48], "Al13": [4.07, 3.33, 9.37], "Al14": [9.0, 4.56, 8.73], "Al15": [5.57, 10.04, 2.49], "Al16": [0.2, 6.33, 6.88], "Al17": [3.34, 9.03, 0.44], "Al18": [6.84, 1.03, 5.59], "Al19": [6.19, 1.98, 8.67], "Al20": [9.83, 1.32, 5.18], "Al21": [0.32, 9.42, 4.92], "Al22": [7.14, 7.57, 1.67], "Al23": [8.48, 9.58, 3.5], "Al24": [8.55, 4.41, 5.58], "Al25": [6.03, 8.56, 4.52], "Al26": [3.07, 5.5, 7.19], "Al27": [9.64, 6.77, 3.81], "Al28": [3.93, 2.73, 6.53], "Al29": [3.9, 0.07, 8.43], "Al30": [5.58, 2.26, 0.91], "Al31": [10.1, 0.77, 2.19], "Al32": [7.27, 4.97, 2.44], "Al33": [9.98, 9.31, 7.76], "Al34": [0.58, 8.18, 1.86], "Al35": [7.62, 2.28, 3.06], "Al36": [5.61, 3.94, 4.78], "Al37": [4.65, 7.67, 8.6], "Al38": [6.13, 4.9, 7.8], "Al39": [1.31, 8.48, 9.44], "Al40": [6.55, 5.11, 10.47], "Al41": [1.56, 1.09, 7.09], "Al42": [4.76, 6.52, 5.56], "Al43": [9.36, 9.02, 0.22], "Al44": [3.12, 8.49, 3.56], "Al45": [0.72, 3.85, 6.39], "Al46": [4.42, 5.67, 2.53], "Al47": [8.21, 7.48, 5.93], "Al48": [4.45, 10.44, 5.56], "Al49": [2.36, 1.4, 10.29], "Al50": [4.65, 2.03, 3.53], "Al51": [9.65, 6.08, 0.57], "Al52": [1.67, 2.32, 4.13], "Al53": [2.36, 8.47, 6.65], "Al54": [8.63, 2.49, 7.47], "N55": [3.01, 5.25, 1.38], "N56": [9.71, 9.47, 2.03], "N57": [10.6, 0.18, 6.51], "N58": [4.95, 9.48, 0.95], "N59": [7.79, 4.22, 7.28], "N60": [4.72, 4.62, 6.38], "N61": [1.64, 5.47, 5.97], "N62": [10.68, 4.83, 8.02], "N63": [0.83, 1.36, 0.94], "N64": [3.75, 7.24, 6.98], "N65": [3.74, 6.7, 3.94], "N66": [1.8, 8.37, 4.89], "N67": [5.96, 6.11, 1.59], "N68": [8.29, 8.37, 7.62], "N69": [3.0, 1.65, 3.05], "N70": [4.53, 3.91, 3.27], "N71": [0.29, 4.58, 0.42], "N72": [9.78, 2.97, 5.95], "N73": [6.18, 9.81, 5.86], "N74": [5.14, 1.95, 5.31], "N75": [9.07, 2.22, 1.83], "N76": [2.22, 9.07, 2.0], "N77": [7.67, 8.48, 10.61], "N78": [9.43, 6.05, 5.59], "N79": [1.22, 3.64, 2.88], "N80": [6.49, 6.97, 5.33], "N81": [6.93, 3.66, 1.12], "N82": [2.08, 2.57, 5.98], "N83": [2.85, 4.7, 8.9], "N84": [5.98, 6.44, 8.87], "N85": [4.34, 1.9, 8.16], "N86": [7.38, 3.95, 4.11], "N87": [0.79, 7.99, 7.64], "N88": [1.35, 2.11, 8.81], "N89": [9.18, 2.68, 9.31], "N90": [6.01, 1.41, 2.54], "N91": [8.37, 5.76, 9.91], "N92": [7.35, 1.2, 7.38], "N93": [10.2, 10.01, 9.45], "N94": [0.72, 6.65, 3.0], "N95": [8.64, 6.3, 2.25], "N96": [5.84, 3.79, 9.25], "N97": [2.64, 10.11, 9.72], "N98": [5.47, 9.42, 8.65], "N99": [0.48, 0.73, 3.77], "N100": [3.13, 7.59, 9.82], "N101": [10.71, 7.64, 0.24], "N102": [6.7, 1.21, 10.29], "N103": [3.04, 10.24, 6.79], "N104": [3.68, 2.52, 0.43], "N105": [9.35, 8.5, 4.69], "N106": [8.22, 0.94, 4.32], "N107": [6.93, 8.87, 2.96], "N108": [4.47, 9.58, 3.95], "Al109": [5.91, 6.79, 3.45]}}, "gap_in_hse06_ev": 3.6, "gap_in_r2scan_ev": 2.86, "levels": [{"charges": "+3/+2", "above_valence_edge_in_hse06_ev": 2.86, "below_conduction_edge_in_hse06_ev": 0.74, "above_valence_edge_in_r2scan_ev": 2.21}, {"charges": "+2/+1", "above_valence_edge_in_hse06_ev": 2.08, "below_conduction_edge_in_hse06_ev": 1.52, "above_valence_edge_in_r2scan_ev": 1.9, "notes_on_hse06": ["Here a carrier lies mainly on the film's atoms beyond the defect's first neighbours at charge +1, in a trap that the film has anyway or that the defect made, or the defect has moved."]}, {"charges": "+3/+1", "above_valence_edge_in_hse06_ev": 2.47, "below_conduction_edge_in_hse06_ev": 1.13, "above_valence_edge_in_r2scan_ev": 2.05, "notes_on_hse06": ["Here a carrier lies mainly on the film's atoms beyond the defect's first neighbours at charge +1, in a trap that the film has anyway or that the defect made, or the defect has moved."]}], "vertical_levels": [{"from_charge": "+2", "to_charge": "+3", "above_valence_edge_in_hse06_ev": 0.91, "below_conduction_edge_in_hse06_ev": 2.69}], "gained_by_the_glass_itself_in_r2scan_ev": 0.15, "states_in_hse06": [{"charge": "+3", "unpaired_electrons": 0, "lowest_of_the_charges_tried_at_fermi_levels": "below 2.47 eV", "formation_energy_in_r2scan_ev": -3.17, "correction_included_in_hse06_ev": 2.1, "bonds_of_the_added_Al": "N at 1.85, N at 1.88, N at 1.92, N at 2.14 Å", "Al_atoms_that_moved_over_1.2_angstrom_and_may_have_moved_the_defect": 1, "unpaired_electrons_tried_in_either_method": [0], "starts": {"HSE06": 1, "r²SCAN": 10}, "largest_force_ev_per_angstrom": 0.045, "relaxed_positions_of_atoms_that_moved_over_0.15_angstrom": {"Al22": [7.41, 7.55, 1.82], "Al37": [4.7, 7.71, 8.44], "Al39": [1.04, 8.75, 9.41], "Al40": [6.67, 5.02, 10.44], "N58": [5.05, 9.21, 0.92], "N84": [6.04, 6.53, 9.01], "N100": [3.67, 7.44, 10.07], "Al109": [5.31, 7.42, 0.27]}}, {"charge": "+2", "unpaired_electrons": 1, "carriers": "on or beside the defect", "formation_energy_in_r2scan_ev": -0.96, "correction_included_in_hse06_ev": 1.04, "bonds_of_the_added_Al": "N at 1.83, N at 1.88, N at 1.89 Å", "Al_atoms_that_moved_over_1.2_angstrom_and_may_have_moved_the_defect": 1, "atoms_with_most_spin": [{"atom": "Al109", "spin": 0.36}, {"atom": "Al44", "spin": 0.12, "from_the_added_atom_angstrom": 3.1, "bonds": "N at 1.80, N at 1.94, N at 1.94, N at 1.96 Å"}], "other_minima": [{"uncorrected_energy_over_this_in_hse06_ev": -0.13, "unpaired_electrons": 1, "carriers": "some trapped elsewhere in the film"}], "unpaired_electrons_tried_in_either_method": [1], "starts": {"HSE06": 2, "r²SCAN": 23}, "largest_force_ev_per_angstrom": 0.043, "relaxed_positions_of_atoms_that_moved_over_0.15_angstrom": {"Al17": [3.22, 9.14, 0.43], "Al22": [7.44, 7.57, 1.73], "Al39": [1.03, 8.76, 9.38], "Al46": [4.35, 5.63, 2.67], "N65": [3.73, 6.63, 4.09], "N100": [3.69, 7.46, 10.17], "Al109": [4.86, 7.52, 1.01]}}, {"charge": "+1", "unpaired_electrons": 0, "carriers": "some trapped elsewhere in the film", "lowest_of_the_charges_tried_at_fermi_levels": "above 2.47 eV", "formation_energy_in_r2scan_ev": 0.94, "correction_included_in_hse06_ev": 0.59, "bonds_of_the_added_Al": "N at 1.80, N at 1.85, N at 1.88, N at 2.13 Å", "Al_atoms_that_moved_over_1.2_angstrom_and_may_have_moved_the_defect": 1, "shortest_new_or_shortened_unbridged_contacts_between_the_films_cations": ["Al7–Al39 at 2.51 Å"], "trapped_pairs": [{"what": "a pair of electrons", "mainly_on": [{"atom": "Al39", "share": 0.3, "from_the_added_atom_angstrom": 4.8, "bonds": "N at 1.83, N at 1.88, Al at 2.51 Å"}, {"atom": "Al7", "share": 0.2, "from_the_added_atom_angstrom": 3.2, "bonds": "N at 1.81, N at 1.87, N at 1.93, Al at 2.51 Å"}]}], "other_minima": [{"uncorrected_energy_over_this_in_hse06_ev": 0.52, "unpaired_electrons": 0, "carriers": "on or beside the defect"}], "unpaired_electrons_tried_in_either_method": [0, 2], "starts": {"HSE06": 2, "r²SCAN": 31}, "largest_force_ev_per_angstrom": 0.02, "relaxed_positions_of_atoms_that_moved_over_0.15_angstrom": {"Al7": [2.9, 6.02, 10.22], "Al22": [7.44, 7.55, 1.91], "Al37": [4.8, 7.69, 8.47], "Al39": [0.97, 7.39, 9.4], "Al43": [9.21, 9.09, 0.22], "Al51": [9.57, 5.96, 0.66], "N77": [7.48, 8.38, 10.69], "N84": [6.13, 6.46, 8.78], "N93": [9.8, 10.17, 9.46], "N95": [8.64, 6.2, 2.36], "N97": [2.81, 10.2, 9.73], "N100": [3.98, 7.47, 10.12], "N101": [10.36, 7.61, 0.28], "Al109": [5.45, 7.62, 0.45]}}]}